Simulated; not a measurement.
{"formula": "YScAgAu", "space_group": "P4mm", "property": "optical response and colour of a metal", "method": {"name": "r²SCAN", "program": "dft", "known_error": "In our tests on 21 metals, its reflectance near 633 nm missed the measured one by 4 percentage points in the median, but by 19 to 28 in copper, TiN and AuAl₂, and in an earlier test by 38 in VN."}, "notes": ["The spectrum is that of independent particles, without local fields or spin–orbit coupling. The free electrons' damping isn't calculated, but taken as 0.1 eV. The transitions between bands are smeared by 0.1 eV, and their lifetimes, which would smooth peaks and dips, are left out.", "A reflectance is a flat surface's at normal incidence, and the colour is that of its mirror reflection in daylight. They and ε are means over polarisations. The film is free-standing and has that mean ε, and the sunlight is AM1.5G. The sphere is far smaller than the wavelength, and a value for a range is a mean over photon energy. The dip is the lowest clear local minimum from 390 to 750 nm, and its place is only rough.", "r²SCAN puts the filled d bands of Ag and Au too high, so any transitions from them begin too low, in a true metal by some tenths of an eV.", "The lowest plasmon is taken as the first energy at which ε₁ rises through zero with an ε₂ under 2, or under 5 if that zero is sharp. The strongest peak of energy loss can lie far higher. Over 8 eV ε₁ often grazes zero, so the plasmon can be many eV wide, and another zero could have counted. Its energy hasn't been tested against measurement."], "values": {"unscreened_plasma_energy_of_free_electrons_eV": 4.69, "least_unscreened_plasma_energy_over_polarisations_eV": 3.74, "polarisation_of_plasmon_and_onset": "across c", "lowest_plasmon_eV": 11.42, "interband_onset_eV": null, "reflectance_percent": {"450 nm": 29, "550 nm": 42, "633 nm": 53, "650 nm": 54}, "permittivity_at_633_nm": {"ε1": -4.1, "ε2": 7.5}, "dip_in_reflectance": {"wavelength_nm": 470, "reflectance_percent": 28}, "interband_ε2": {"0.5 eV": 86, "0.75 eV": 48, "1 eV": 19, "1.25 eV": 9.7, "1.5 eV": 8.1, "2 eV": 7.0, "3 eV": 6.7, "5 eV": 5.6}, "plasmonic_quality_−ε1/ε2_at_633_nm": 0.55, "colour_CIELAB": {"L*": 71, "a*": 6, "b*": 17, "C*": 18}, "sunlight_absorbed_by_an_opaque_piece_percent": 40, "daylight_through_a_10_nm_film_percent": 53, "width_of_hyperbolic_range_eV": 0.0, "absorption_of_a_small_sphere_in_water_um2_per_um3": {"400 to 700 nm": 29, "700 to 1350 nm": 8.2}, "mean_interband_ε2_from_800_to_2500_nm": 30}, "structure": {"cell": {"a": 3.491, "c": 7.047}, "sites": [["Y", "1a", 0, 0, 0], ["Sc", "1a", 0, 0, 0.4896], ["Ag", "1b", 0.5, 0.5, 0.7182], ["Au", "1b", 0.5, 0.5, 0.2713]], "relaxed_in": "r²SCAN", "starting_structure": "a calculated one from the Alexandria database"}, "ground_state": {"method": "r²SCAN", "program": "dft", "energy_above_hull_meV_per_atom": 35, "magnetic_order": "none"}, "notes_on_the_results": {"notes": ["The free electrons' plasma energy is 4.69 eV (5.1 across c and 3.7 along c). The plasmon is given for light polarised across c, where the crystal conducts best. That polarisation's ε₁ first rises through zero at 2.42 eV, but with an ε₂ of 5.2 that is too damped to count as a plasmon. The lowest zero that is sharp, or has little loss, is the plasmon at 11.42 eV.", "Up to 8 eV, the mean ε₂ of the transitions between bands has local peaks of 8.9 at 3.7 eV and 9.9 at 6.3 eV. For light polarised across c, the ε₂ of the transitions between bands is already over 1 at 0.3 eV, the lowest energy that is looked at, so no onset is given. A clear window, in which it stays under 1 just above the plasmon, is looked for only where the plasmon lies under 5 eV.", "Between 0.5 and 5 eV, a small sphere of it in water absorbs with its most prominent peak at 4.88 eV, where its cross-section for each volume is 53 μm² per μm³ and ε is 0.68 + 6.0i for the polarisation that absorbs most. The sphere's plasmon needs ε₁ near −3.5 and a small ε₂.", "From 3.80 eV to 3.93 eV, ε₁ is negative for one polarisation and positive for another, and that is the widest of several such stretches. But to count as hyperbolic it has to be larger in size than ε₂ in both, and no such range is 0.05 eV wide. Within that stretch it comes nearest at 3.88 eV, where ε is 1.3 + 8.3i across c and −0.46 + 6.7i along c."]}, "run_times": {"this_property": ["r²SCAN single point with independent-particle optics (4 atoms, 648 k-points, 324-point k-mesh for the optics, 68 bands, k·p interpolation between the k-points): 35 s on 4 vCPUs (AMD EPYC)."]}}